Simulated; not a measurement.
{"formula": "Ba7SiO4(BO3)3Br", "space_group": "P6_3mc", "property": "Bader charges", "method": {"name": "r²SCAN, with Bader's analysis of the density", "program": "our DFT code", "known_error": "In our tests on over 100 crystals, our DFT code's and VASP's mean charges of an element differed by 0.01 e in the median, and by about 0.3 e at most, in perchlorates, where our DFT code's match a calculation with all the electrons."}, "notes": ["Sites are numbered by element in the order of the structure's list, and are given only where an element's atoms differ by 0.05 e or more.", "A Bader charge is not an oxidation state: in a salt it's usually smaller, and in an alloy it also counts how the atoms share the space.", "Our own script averages the atoms' charges, and gives any maximum of the density on a bond between two like atoms of a non-metal or metalloid to those atoms.", "The remaining notes are on the crystal's structure and ground state.", "The gap in r²SCAN is typically 20 to 30% too narrow, by our tests."], "structure": {"cell": {"a": 11.351, "c": 7.354}, "sites": [["Ba", "2b", "1/3", "2/3", 0], ["Ba", "6c", 0.1486, 0.8514, 0.3024], ["Ba", "6c", 0.4739, 0.5261, 0.6449], ["Si", "2b", "1/3", "2/3", 0.4097], ["B", "6c", 0.1853, 0.8147, 0.8497], ["O", "2b", "1/3", "2/3", 0.6313], ["O", "6c", 0.1653, 0.8347, 0.6716], ["O", "6c", 0.4102, 0.5898, 0.3261], ["O", "12d", 0.0934, 0.396, 0.9424], ["Br", "2a", 0, 0, 0.0201]], "relaxed_in": "r²SCAN", "starting_structure": "a measured one from the Crystallography Open Database"}, "values": {"mean_charges_e": {"Ba": 1.61, "Si": 3.28, "B": 2.37, "O": -1.61, "Br": -0.78}, "charges_of_unlike_sites_e": {"Ba1": 1.57, "Ba2": 1.64, "Ba3": 1.6}, "mean_basin_volumes_Å3": {"Ba": 23.4, "Si": 2.8, "B": 1.7, "O": 15.6, "Br": 35.1}}, "ground_state": {"method": "r²SCAN", "program": "our DFT code", "energy_above_hull_meV_per_atom": 4, "magnetic_order": "none"}, "run_times": {"this_property": ["Our DFT code, r²SCAN single point with Bader charges (50 atoms, 80 k-points): 54 s on 16 vCPUs (AMD EPYC)."]}}